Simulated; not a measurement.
{"formula": "NaYRuH6", "space_group": "F-43m", "property": "point defect", "of": {"defect": "Zr on Y's site"}, "method": {"name": "r²SCAN supercell at one k-point, searched from several starting structures in PBEsol, corrected for its size, and set against HSE06's band edges", "program": "VASP 6.6.1, with our DFT code for the band edges and the permittivity, and pydefect 0.10.1 for the correction"}, "notes": ["Charges from +1 to −1 were calculated, in a supercell of 72 atoms whose images lie 9.9 Å apart. There, at one mean-value k-point, away from Γ, VASP relaxed eleven defect structures with PBEsol, and then, with r²SCAN, the best at each charge that the defect held. A relaxation stops, often at its first step in the second functional, once it is predicted to gain under 4 meV more in the first or 8 meV in the second, and that gain is counted. One that runs out of steps may have up to 50 meV left. The size correction (after Kumagai and Oba) uses a static permittivity of 11.8.", "Only the nearest neighbours are listed, so longer bonds may be left out. In such a compound of Ru, HSE06's gap may be too wide as well as too narrow, and the levels' depths err with it. The edges' error also passes into the formation energies of charged states, and of those with a shallow or localised carrier.", "The remaining notes are on the crystal's structure and ground state.", "The gap in r²SCAN is typically 20 to 30% too narrow, by our tests."], "caution": "Some of these results are doubtful; see the notes after them.", "structure": {"cell": {"a": 6.994}, "sites": [["Na", "4a", 0, 0, 0], ["Y", "4b", 0.5, 0.5, 0.5], ["Ru", "4c", 0.25, 0.25, 0.25], ["H", "24g", 0.0075, 0.25, 0.25]], "relaxed_in": "r²SCAN", "starting_structure": "a calculated one, made by putting other elements into a structure from the Materials Project or the Crystallography Open Database and relaxing it with the learned potential PET-OMat"}, "values": {"host_band_gap_eV": 3.95, "stable_charges": [1, 0], "transition_levels": [{"charges": "+1/0", "above_valence_band_eV": 3.61, "below_conduction_band_eV": 0.33}], "formation_energy_with_fermi_level_at_valence_band_top_eV": {"+1": -0.6, "0": 3.01}, "formation_energy_with_fermi_level_in_mid_gap_eV": 1.37, "growth_for_these_energies": {"favours_the_defect": "most", "chemical_potentials_from_elements_at_0_K_eV": {"Zr": -1.32, "Y": -0.98}, "in_equilibrium_with": ["H₂ gas at 1000 K and 1 bar", "elemental Na", "solid ZrRu from the Materials Project"]}, "unpaired_electrons": {"+1": 0, "0": 1}, "capture_of_a_carrier": {"charge_before": 0, "captures": "hole", "zero_phonon_line_eV": 3.61, "relaxation_energy_eV": 0.34, "mean_phonon_energy_meV": 88, "huang_rhys_factor": 3.8, "classical_barrier_to_nonradiative_capture_eV": 7.96, "emission_peak_if_radiative_eV": 3.28, "emission_width_at_300_K_eV": 0.42}}, "ground_state": {"method": "r²SCAN", "program": "our DFT code", "energy_above_hull_meV_per_atom": 0, "magnetic_order": "none"}, "notes_on_the_results": {"notes": ["Aligned by the mean electrostatic potential, HSE06's valence-band top lies 0.69 eV below r²SCAN's, and its conduction-band bottom 0.35 eV above r²SCAN's, whose gap is 2.90 eV with the supercell's settings. Unless it is said below, a deep level stays put while those edges move, so its depth changes by that edge's shift.", "No negative state was found to be stable in the gap (though the crossing (0/−1) lies only 0.40 eV inside the conduction band).", "At a charge of +1, it has 12 H at 2.36 Å, where Y had 12 H at 2.47 Å. At a charge of 0, with one unpaired electron and 74% of the atoms' spin on one Zr and three Ru, it has 12 H at 2.24 to 2.45 Å, where Y had 12 H at 2.47 Å.", "At a charge of 0 the defect can capture a hole from the valence-band top, which frees 3.61 eV. The atoms then move, by 1.3 amu^½ Å in mass-weighted distance, and give 0.34 eV to phonons, so the emission peaks at 3.28 eV. Of that relaxation, 0.23 eV is the correction for the cell's size, mostly for the ions' polarisation beyond it. The motion and its forces are only those within the cell. By the forces that set off that motion, the phonons' mean energy is 88 meV, and so the Huang–Rhys factor is 3.8. That makes the band 0.40 eV wide at half its height in the cold, and 0.42 eV at 300 K. The two states' parabolas cross 8.0 eV up, which is the classical barrier to capture without light. Any error in HSE06's gap passes into these energies. Stiff modes rule the phonons' mean energy, so the Huang–Rhys factor is a lower bound. This isn't the light of a transition within Zr's own d or f shells, which wasn't calculated. The hole is taken from its band's edge, though by this method it first traps itself in this crystal, by 0.61 eV, which would lower the zero-phonon line by as much. In our tests in GaN, this method's emission peaks were 0.15 to 0.9 eV too low.", "Where Zr has a partly filled d or f shell, its levels are less sure, since r²SCAN misplaces such a shell. This method has missed carriers that trap themselves on low-spin Co in its oxides, so it may miss one on Ru here, and a level near a band edge may in truth be deeper. At a charge of −1 the extra electrons spread widely from each of the search's usual starting structures that settled in PBEsol, whose conduction band lies too low. So four distorted starting structures were relaxed again at a k-point where that band lies 0.33 eV higher. None gave a settled structure with those electrons localised in the gap. A DX centre isn't ruled out.", "These numbers aren't settled, and are only for information. With the Fermi level at the valence-band top, the formation energy came out at 7.36 eV at a charge of −1.", "H₂ is taken as no richer than at 1000 K and 1 bar, and all else is at 0 K. With the Fermi level less than 0.60 eV above the valence-band top its energy is below zero, so it would form until it had pushed the Fermi level back."], "on_the_method": {"known_error": "Twenty donors' levels were 0.15 eV from measured ones on average, but the seven deeper than 0.1 eV were 0.4 off and the worst 1.4; formation energies were 0.5 eV off for Schottky and Frenkel pairs, nearly all in halides, and a like calculation of neutral oxygen vacancies was 0.8 eV off."}}, "run_times": {"this_property": ["Our DFT code, r²SCAN single point (9 atoms, 5×5×5 k-mesh): 5 s on 4 vCPUs (Intel Xeon).", "Our DFT code, HSE06 single point with band energies (9 atoms, 5×5×5 k-mesh, bands at 3 k-points): 11 s on 16 vCPUs (Intel Xeon).", "Our DFT code, r²SCAN single point with band energies (9 atoms, 6×6×6 k-mesh, bands at 4 k-points): 8 s on 4 vCPUs (Intel Xeon).", "Our DFT code, r²SCAN DFPT Γ-point phonons, permittivity and Born charges with their ground state (9 atoms, 6×6×6 k-mesh, further k-points of its own for the field's response): 20 s on 16 vCPUs (Intel Xeon).", "pydefect, finite-size charge corrections, 13 runs: 2 to 3 s each on 4 vCPUs, summing to 27 s.", "Its runs, timed or not, include those on the perfect crystal, and any on an element, but not those behind its hull of competing phases."]}}